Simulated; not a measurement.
{"formula": "Pt3GaB", "space_group": "R32", "property": "plasma frequency and Fermi velocity", "method": {"name": "r²SCAN", "program": "The DFT code and BoltzTraP2 26.3.1", "known_error": "In our tests on 28 metals, its plasma frequencies missed the measured ones by 13% in the median and were mostly too high, most of all in the magnets Fe and FeSn, at 1.7 and 2.6 times the measured."}, "notes": ["BoltzTraP2 interpolated the bands from 1156 irreducible k-points. The sums over the Fermi surface are at 300 K, without spin–orbit coupling. The plasma frequency is Drude's, unscreened. All electrons are taken to have one mean free path λ, which isn't calculated. Correlations that make electrons heavier are left out."], "structure": {"cell": {"a": 5.584, "c": 16.287}, "sites": [["Pt", "18f", 0.0025, 0.44, 0.0861], ["Ga", "6c", 0, 0, 0.1123], ["B", "6c", 0, 0, 0.3324]], "relaxed_in": "r²SCAN", "starting_structure": "a calculated one from the Alexandria database"}, "values": {"plasma_frequency_eV": 3.22, "rms_fermi_velocity_1e5_m_per_s": 5.19, "resistivity_times_mean_free_path_1e-16_ohm_m2": 26.0, "lowest_plasma_frequency_eV": 2.79, "highest_plasma_frequency_eV": 3.96, "resistivity_times_mean_free_path_along_best_axis_1e-16_ohm_m2": 19.3, "resistivity_times_mean_free_path_along_worst_axis_1e-16_ohm_m2": 31.4}, "ground_state": {"method": "r²SCAN", "program": "dft", "energy_above_hull_meV_per_atom": 10, "magnetic_order": "none"}, "notes_on_the_results": {"notes": ["The plasma frequency is 2.79 eV in the ab plane and 3.96 along c, with a root mean square of 3.22. On their own k-mesh, these sums have 0.22 states per eV and atom at the Fermi level.", "The resistivity times λ is 31.4 × 10⁻¹⁶ Ω m² in the ab plane and 19.3 along c, with a harmonic mean of 26.0."]}, "run_times": {"this_property": ["r²SCAN single point with band energies (10 atoms, 7×7×7 k-mesh, bands at 72 k-points): 31 s on 4 vCPUs (AMD EPYC).", "r²SCAN single point with band energies, 6 runs (10 atoms, 7×7×7 k-mesh): from 16 s (bands at 165 k-points) to 38 s (bands at 1,156 k-points) on 16 vCPUs (AMD EPYC), summing to 2.4 min.", "BoltzTraP2, band interpolation and Boltzmann transport, 4 runs (10 atoms, 7 bands): from 6 s (72 irreducible k-points) to 10 s (1,156 irreducible k-points) on 4 vCPUs (AMD EPYC), summing to 32 s.", "Together these used 43 vCPU-minutes."]}}